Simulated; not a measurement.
{"formula": "Pb3O2(SeO3)", "space_group": "Cmc2_1", "property": "lattice thermal conductivity", "of": {"temperature_K": 600}, "method": {"name": "the phonons' Boltzmann equation with three-phonon, four-phonon and isotope scattering, and wave-like tunnelling between branches, on forces from r²SCAN+rVV10", "program": "The DFT code, phono3py 4.13 and FourPhonon 1.3, with our own scripts for the force constants", "known_error": "In our tests near 300 K, some in PBEsol, crystals that were too anharmonic for this method or had imaginary modes came out at 0.3 to 4 times the measured value."}, "notes": ["An element's sites are numbered in the order in which the structure lists them.", "Wavevectors q are in the reciprocal axes of the conventional cell.", "The vibrations are calculated without spin–orbit coupling, which can shift them with such heavy atoms.", "The remaining notes are on the crystal's structure and ground state.", "The gap in r²SCAN+rVV10 is typically 20 to 30% too narrow, by our tests.", "With spin–orbit coupling a gap in r²SCAN+rVV10 is usually too narrow, so it needn't be nearer the real one than the gap without."], "caution": "Some of these results are doubtful; see the notes after them.", "structure": {"cell": {"a": 10.523, "b": 10.64, "c": 5.728}, "sites": [["Pb", "4a", 0, 0.1182, 0], ["Pb", "8b", 0.2469, 0.1146, 0.4993], ["Se", "4a", 0, 0.3721, 0.5542], ["O", "4a", 0, 0.2198, 0.4664], ["O", "8b", 0.1284, 0.4308, 0.4063], ["O", "8b", 0.134, 0.0026, 0.2364]], "relaxed_in": "r²SCAN+rVV10", "starting_structure": "a measured one from the Crystallography Open Database"}, "values": {"conductivity_W_per_m_K": null}, "ground_state": {"method": "r²SCAN+rVV10", "program": "dft", "energy_above_hull_meV_per_atom": 0, "magnetic_order": "none"}, "notes_on_the_results": {"notes": ["The conductivity isn't settled, since at 600 K the calculated widths of its phonons are on average 16.0% of their frequencies, counting none as over 100%, and we trust this perturbation theory only up to 8%. Without four-phonon scattering, whose calculated rates are unsure once they are so high, the mean width would be 6.9%. The fitted force constants give no imaginary phonon.", "Much of the heat would pass by tunnelling between modes, which this method overestimates in a crystal of weakly bound layers, chains or molecules. The solution itself came to 0.61 W/(m K), as a mean over directions. That and the figures below may be far off, and count as no values. In our tests, crystals that were too anharmonic mostly came out at 0.4 to 0.9 times their measured conductivities, but CuI at 4 times. The force constants were fitted to the forces in 78 randomly displaced supercells, with Born charges found by perturbation theory with r²SCAN.", "By direction, the solution came to 0.61 W/(m K) along a, 0.49 along b and 0.74 along c. The lowest isn't settled, since much of it is tunnelling between modes, which this method overestimates across weakly bound layers or chains.", "The heat capacity is 2.20 MJ/(m³ K). In displacements as large as classical thermal motion's, the cubic forces are 23% of the harmonic ones. The strongest bonds set that figure, which says little of a loosely held atom. Over all the modes, most of which carry little heat, the phonons' widths are on average 16.0% of their frequencies, and would be 6.9% without four-phonon scattering. Four-phonon collisions make 41% of the scattering of those that carry the heat.", "Half of the heat is carried by phonons below 32 cm⁻¹, and nine tenths below 445, in a spectrum that reaches 793 and whose widest gap runs from 534 to 670. Half is carried by free paths of over 1.7 nm, in modes that hold 1.5% of the heat capacity. Half is carried by phonons that are faster than 1.4 km/s, and half by those that live longer than 1.6 ps. These medians follow whichever modes still carry the heat, so more scattering can raise them.", "By frequency, in steps of 50 cm⁻¹ from zero, the shares of the heat are 58, 10, 3, 4, 0, 6, 3, 2, 5 and 5%, with 4% above 500. By branch, counted from the lowest at each wavevector, the first 6 carry 17, 21, 16, 3, 1 and 2%, and the other 48 together 41%.", "These are the 8 modes with the largest shares of the heat on this mesh of 350 wavevectors, each with its number of equivalent wavevectors, its frequency, speed and lifetime, and their joint share: branch 3 at q = (0, 0, 1/7), ×2, 27 cm⁻¹, 3.0 km/s, 7.2 ps, 4.3%; branch 3 at q = (0, 1/5, 1/7), ×4, 28 cm⁻¹, 2.6 km/s, 4.2 ps, 2.8%; branch 2 at q = (0, 0, 1/7), ×2, 12 cm⁻¹, 1.4 km/s, 21 ps, 2.6%; branch 2 at q = (1/5, 0, 1/7), ×4, 20 cm⁻¹, 2.0 km/s, 6.3 ps, 2.5%; branch 2 at q = (1/5, 1/5, 0), ×4, 13 cm⁻¹, 1.3 km/s, 16 ps, 2.2%; branch 3 at q = (1/5, 0, 1/7), ×4, 30 cm⁻¹, 2.5 km/s, 3.1 ps, 1.9%; branch 1 at q = (0, 1/5, 0), ×2, 9 cm⁻¹, 1.3 km/s, 24 ps, 1.9%; branch 1 at q = (1/5, 0, 0), ×2, 9 cm⁻¹, 1.4 km/s, 19 ps, 1.9%. The modes nearest Γ also stand for the longer waves that the mesh misses, so their shares, and those of the lowest frequencies, depend on the mesh. The four-phonon rates are sampled at random, so the lifetime and share of a mode that is scattered mostly that way can be far off.", "It would be 42% higher without four-phonon scattering, the same with one isotope of each element, and the same by relaxation times, which treat every collision as resisting the flow. Tunnelling between modes gives 58% of it, or 0.36 W/(m K), which is left out of the shares of the heat above. Our own correction for the longest sound waves, which phono3py's mesh samples poorly, gives 6% of the conductivity. In grains of 100 nm, whose walls scatter every phonon, it is 0.60 W/(m K), or 98% as much. That includes 0.36 W/(m K) of tunnelling, which was calculated again with the walls' scattering added to the modes' widths. Of the heat in those grains, tunnelling aside, half is carried below 37 cm⁻¹ and nine tenths below 450, and the lowest three branches carry 51%. Tunnelling isn't calculated again for the mean values without four-phonon scattering and with one isotope of each element, but is held at 0.36 W/(m K).", "By the fitted force constants, the lowest optical mode at Γ is 36 cm⁻¹, with 86% of its kinetic energy on Pb (63% on Pb2 and 22% on Pb1); and the lowest mode of the waves that double the cell, at q = (1/2, 1/2, 0), is 23 cm⁻¹, moving the atoms mostly along c, with 91% of its kinetic energy on Pb (57% on Pb2 and 35% on Pb1). Under 40 cm⁻¹ the fit can be off by tens of cm⁻¹, and can hide a weak instability. A mode can be low because its atoms are heavy, so these shares needn't show which atom is held most loosely.", "At 600 K its phonons are strongly damped. Heat then also shifts their frequencies, which is left out, and can change the value by a third or more.", "A separate calculation of its harmonic spectrum, by frozen waves, found no imaginary mode at its own wavevectors."]}, "run_times": {"this_property": ["Drawing of randomly displaced supercells: 2 s on 4 vCPUs (AMD EPYC).", "r²SCAN+rVV10 single point, 82 runs: from 8 s (54 atoms, 4 k-points) to 35 s (90 atoms, 2×2×2 k-mesh) on 16 vCPUs (AMD EPYC), summing to 21 min.", "r²SCAN DFPT permittivity and Born charges with their ground state (18 atoms, 36 k-points, further k-points of its own for the field's response): 36 s on 16 vCPUs (AMD EPYC).", "phono3py and FourPhonon, phonon Boltzmann transport with three-phonon scattering and randomly sampled four-phonon processes, after a fit of force constants to given forces (18 atoms, 350 three-phonon q-points): 3.1 min on 16 vCPUs (Intel Xeon).", "Together these used 6.5 vCPU-hours."]}}